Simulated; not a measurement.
{"formula": "BiSbSe3", "space_group": "Pnma", "property": "point defect", "of": {"defect": "Sn on Sb's site"}, "method": {"name": "r²SCAN+rVV10 supercell at one k-point, searched from several starting structures in PBEsol, corrected for its size, and set against HSE06's band edges", "program": "VASP 6.6.1, with our DFT code for the band edges and the permittivity, and pydefect 0.10.1 for the correction", "known_error": "Twenty donors' levels were 0.15 eV from measured ones on average, but the seven deeper than 0.1 eV were 0.4 off and the worst 1.4; formation energies were 0.5 eV off for Schottky and Frenkel pairs, nearly all in halides, and a like calculation of neutral oxygen vacancies was 0.8 eV off."}, "notes": ["Charges from +1 to −1 were calculated, in a supercell of 60 atoms whose images lie 11.6 Å apart. There, at one mean-value k-point, away from Γ, VASP relaxed nine defect structures with PBEsol, and then, with r²SCAN+rVV10, the best at each charge that the defect held. A relaxation stops, often at its first step in the second functional, once it is predicted to gain under 4 meV more in the first or 8 meV in the second, and that gain is counted. One that runs out of steps may have up to 50 meV left. The size correction (after Kumagai and Oba) uses a static permittivity of 16 to 128 by axis.", "Only the nearest neighbours are listed, so longer bonds may be left out.", "The remaining notes are on the crystal's structure and ground state.", "The ground state's band edges weren't searched for again with spin–orbit coupling, so its gap with that may be too wide. The ground state's two gaps alone don't show whether spin–orbit coupling has inverted the bands.", "Without spin–orbit coupling, the gap in r²SCAN+rVV10 of a compound of Pb, Bi or Po can be far wider than the real one, as it is in PbTe and Bi₂Te₃.", "With spin–orbit coupling a gap in r²SCAN+rVV10 is usually too narrow, unless the bands are inverted, so it needn't be nearer the real one than the gap without."], "values": {"host_band_gap_eV": 1.34, "stable_charges": [1, -1], "further_charges_may_be_stable": true, "transition_levels": [{"charges": "+1/-1", "above_valence_band_eV": 0.54, "below_conduction_band_eV": 0.79}], "formation_energy_with_fermi_level_at_valence_band_top_eV": {"+1": -0.02, "0": 0.57, "-1": 1.06}, "formation_energy_with_fermi_level_in_mid_gap_eV": 0.39, "growth_for_these_energies": {"favours_the_defect": "most", "chemical_potentials_from_elements_at_0_K_eV": {"Sn": -0.58, "Sb": -0.16}, "in_equilibrium_with": ["the phases into which the crystal would decompose, in its place", "solid Sb₂Se₃ from the Materials Project", "solid SnSe₂ from the Materials Project", "solid SnSe from the Materials Project"]}, "capture_of_a_carrier": {"charge_before": 0, "captures": "electron", "zero_phonon_line_eV": 0.85, "relaxation_energy_eV": 0.37, "mean_phonon_energy_meV": 15, "huang_rhys_factor": 24.6, "classical_barrier_to_nonradiative_capture_eV": 0.16, "emission_peak_if_radiative_eV": 0.48, "emission_width_at_300_K_eV": 0.33}}, "structure": {"cell": {"a": 11.902, "b": 4.065, "c": 11.578}, "sites": [["Bi", "4c", 0.0098, 0.25, 0.1671], ["Sb", "4c", 0.3517, 0.25, 0.9546], ["Se", "4c", 0.0543, 0.25, 0.6293], ["Se", "4c", 0.2105, 0.25, 0.3049], ["Se", "4c", 0.3728, 0.25, 0.5556]], "relaxed_in": "r²SCAN+rVV10", "starting_structure": "a calculated one from the Materials Project"}, "ground_state": {"method": "r²SCAN+rVV10", "program": "our DFT code", "energy_above_hull_meV_per_atom": 5, "magnetic_order": "none"}, "notes_on_the_results": {"notes": ["Aligned by the mean electrostatic potential, HSE06's valence-band top lies 0.18 eV below r²SCAN+rVV10's, and its conduction-band bottom 0.10 eV above r²SCAN+rVV10's, whose gap is 1.06 eV with the supercell's settings. These values leave out spin–orbit coupling, which narrows the ground state's gap by 0.29 eV. Unless it is said below, a deep level stays put while those edges move, so its depth changes by that edge's shift.", "The level (+1/−1) takes more than one electron at once, but there the charge 0 lies 0.05 eV higher, so near that a negative U isn't shown.", "At a charge of −1, it has 5 Se at 2.76 to 3.13 Å, where Sb had 5 Se at 2.60 to 3.08 Å. At a charge of +1, it has 5 Se at 2.55 to 2.80 Å, where Sb had 5 Se at 2.60 to 3.08 Å, and lies 0.5 Å off the site.", "These energies put the crystal 5 meV per atom above its competing phases of other formulas, which is within the functional's error, so it is taken as level with them, which narrows the chemical potentials' range or fixes them.", "At a charge of 0 the defect can capture an electron from the conduction-band bottom, which frees 0.85 eV. The atoms then move, by 6.0 amu^½ Å in mass-weighted distance, and give 0.37 eV to phonons, so the emission peaks at 0.48 eV. Of that relaxation, 0.09 eV is the correction for the cell's size, mostly for the ions' polarisation beyond it. The motion and its forces are only those within the cell. By the forces that set off that motion, the phonons' mean energy is 15 meV, and so the Huang–Rhys factor is 25. That makes the band 0.17 eV wide at half its height in the cold, and 0.33 eV at 300 K. The two states' parabolas cross 0.16 eV up, which is the classical barrier to capture without light. Any error in HSE06's gap passes into these energies. This capture is at the level (0/−1), 0.49 eV above the valence-band top and 0.85 eV below the conduction-band bottom. That isn't among the levels above, since the state at a charge of 0 misses being stable by 0.05 eV where it comes nearest. In that state, with one unpaired electron and 56% of the atoms' spin on one Sn and two Se, it has 5 Se at 2.64 to 3.01 Å, where Sb had 5 Se at 2.60 to 3.08 Å. Stiff modes rule the phonons' mean energy, so the Huang–Rhys factor is a lower bound. In our tests in GaN, this method's emission peaks were 0.15 to 0.9 eV too low.", "With the Fermi level less than 0.02 eV above the valence-band top, or less than 0.28 eV below the conduction-band bottom, its energy is below zero, so it would form until it had pushed the Fermi level back."]}, "run_times": {"this_property": ["Our DFT code, r²SCAN single point (20 atoms, 20 k-points): 20 s on 4 vCPUs (Intel Xeon 6975P-C).", "Our DFT code, r²SCAN single point (20 atoms, 84 k-points): 15 s on 16 vCPUs (AMD EPYC).", "Our DFT code, r²SCAN single point with band energies, 3 runs (20 atoms, 20 k-points): from 13 s (bands at 22 k-points) to 21 s (bands at 54 k-points) on 16 vCPUs (AMD EPYC), summing to 50 s.", "Our DFT code, r²SCAN single point with band energies, 3 runs (20 atoms): from 18 s (20 k-points, bands at 10 k-points) to 28 s (32 k-points, bands at 4 k-points) on 4 vCPUs, summing to 72 s.", "Our DFT code, HSE06 single point with band energies (20 atoms, 32 k-points, bands at 3 k-points): 4.4 min on 32 vCPUs (AMD EPYC).", "Our DFT code, r²SCAN DFPT Γ-point phonons, permittivity and Born charges with their ground state (20 atoms, 40 k-points, further k-points of its own for the field's response): 49 min on 4 vCPUs (AMD EPYC 7R43).", "pydefect, finite-size charge corrections, 10 runs: 2 to 4 s each on 4 vCPUs (AMD EPYC), summing to 31 s.", "Its runs, timed or not, include those on the perfect crystal, and any on an element, but not those behind its hull of competing phases."]}}